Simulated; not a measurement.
{"film": "amorphous In₂O₃", "defect": "one added H", "series": "Added H atoms in amorphous In₂O₃, from site to site", "method": "Plane-wave PAW DFT in our DFT code, at the one k-point (¼, ¼, ¼) and at the film's own fixed lattice. r²SCAN found the structures, with the middle of a smooth cutoff at 330 eV in the searches and then at 540 eV. HSE06, DD-PBE0 and HISS are single points at those structures, at 510 eV. DD-PBE0 has 1/ε∞ = 0.243 of exact exchange, by the film's calculated ε∞, and HISS is a double range-separated hybrid. An even number of electrons was relaxed without spin, and then tested for a lower magnetic state in r²SCAN, but in the hybrids only at saddles with a narrow gap. \"HSE06, relaxed\" is no single point, but has each structure converged again in HSE06. At each charge DFT relaxed starting structures about the site, and for a full shell that stayed there a learned potential proposed more. The lowest form at the site was taken, which needn't be the lowest in the cell. Where hops were searched, it then settled, step by step, into any lower minimum that it reaches with its electrons kept, either over less than 0.2 eV or, if that minimum is no hop away, by a way no higher than its lowest hop. Values are for the settled form unless they say otherwise. H was searched throughout one sphere, of radius 3.5 Å about an O, so its forms lie at different places. At +1 it's a hydroxyl. At −1 it was searched as H⁻ on metal, and separately as a hydroxyl beside two electrons that metals trap within 4.2 Å of the H, and a level takes the lower of those in each method unless it says otherwise. That second search mostly began by drawing two metals together as the O between them made way. It had no learned potential, hops or settling, so how fast its form arises is unknown, and charge 0 wasn't started from it. A hop moves an O or H by over 1.5 Å to another site, or changes what an H is bonded to. It keeps any trapped electrons at every minimum and saddle on its way, and in r²SCAN has a barrier back of at least 0.15 eV. Its barrier is r²SCAN's highest saddle over the start, with no zero-point energy or correction for images. Where it has several, those within 0.1 eV of that one were tested too, and some lower ones, as where its prefactor is large. Its rate adds the waiting time over any of them that lengthens the wait by a quarter or more in some method. An untested one may still be the slowest. A rate is along that one way, and counts no time in any minimum but the start. A hop's end may fall further. A single hop may be undone, so these aren't the activation energies of diffusion. Climbing-image nudged elastic bands (NEBs) ran towards the likeliest neighbouring minima. A saddle was sought at each hump, and any that converged was relaxed down both sides, until saddles, or NEBs with no hump, joined the two ends, or a few rounds had run. The lowest hops found are given, with each sort of end in turn. Rates are from harmonic transition-state theory with quantum modes and no thermal expansion, times Skodje and Truhlar's tunnelling factor for a parabolic barrier. A prefactor is one saddle's rate divided by exp(−barrier/kT), so it includes the zero-point energy, which the barrier leaves out. Every method's rate has r²SCAN's prefactor, in which any other mode within 15 cm⁻¹ of zero counts as 15. The modes are the whole cell's, at the lower cutoff. Structures and charges are r²SCAN's. In, Ga and Zn count as bonded to O within 2.65, 2.35 and 2.5 Å, and to H within 2.45, 2.2 and 2.25. A bond to O is broken or made if it passes that by 0.15 Å on both sides. Coordinates are in Å from the O, the vacant site, the H or the middle of two H.", "film's_making": "The film is modelled by 7 cubic, periodic and stoichiometric cells of 180 atoms, with no surface and no hydrogen of their own. A learned potential cooled each from a melt, at 30 K/ps from 1,900 to 700 K, at no pressure. Most compositions were cooled more slowly, but those like this one then tend to crystallise. 5 more of this film's cells were dropped for beginning to crystallise. r²SCAN relaxed the cells to zero pressure, though a cube keeps a shear stress of about 1 GPa, and aged them: it put a vacancy (neutral, and +2) or a proton at each O, or a hydride beside each metal atom, relaxed, undid that and relaxed again, and kept any form that was over 0.04 eV lower with no O–O or metal–metal bond. A wider search can still find lower ones. A sputtered or ALD film isn't made so, and its structure may differ.", "known_errors": "At 34 sites r²SCAN's search was repeated with twice the effort and another seed. Of their 50 lowest barriers, 37 stayed within 0.05 eV. The rest moved by a median of 24%, and three several-fold, mostly as the defect began in another form. At the full cutoff and with opposite finite differences, 12 hops' r²SCAN prefactors moved by 0.08 of a decade (root mean square; 20%), but the harmonic approximation itself wasn't tested. Converged again in cells eight times as large, in r²SCAN at the lower cutoff, 61 barriers moved by 0.10 eV (root mean square; 12% of their mean), and most where the defect rearranges the film widely. Nine more had saddles whose filled level lay over r²SCAN's conduction edge or within 0.3 eV of it, and at least four of those ionised. Even with their electrons kept at the defect, the nine fell by 25% on average (17% in HSE06 at those structures), and two by over 75%. At the same structures, 31 r²SCAN barriers differed in VASP by 0.05 eV (root mean square; 6%). Against the RPA at the same structures, 36 barriers of defects with H were on average 12% lower in r²SCAN, and 7 to 8% in HSE06 and DD-PBE0, while HISS's scattered by 12%. For 24 of bare vacancies, the root mean square difference was 5% in HSE06 and DD-PBE0, 10% in r²SCAN and 14% in HISS. ", "lab_check": "We found no measurement of single hops in a film, or of H⁻'s, so only H⁺'s long-range diffusion was tested. For H⁺ in crystalline In₂O₃, HSE06's diffusivity at 450 °C was 6 times the measured one, within our bar of 30 times, but its activation energy was 44% (0.21 eV) too high, which misses our bar of 25%. In amorphous InGaZnO₄, HSE06's diffusivity (a geometric mean of eight cells) was off from four measured ones by a factor of 12 (from the logarithms' root mean square), within the bar of 30, being about 12 times too low at 100 °C and 19 times too high at 400. Its activation energy was 54% (0.44 eV) over the slope through those four, which misses the bar of 25%, and the other methods' were 46 to 68% over. The search was widened after the first comparison, in which HSE06 had a factor of 14 and 61%. The four are from one study, by way of a later paper's figure, of films rich in H whose ratio we took to be 1:1:1, and don't lie on one line: deuterium's slope up to 200 °C is 0.89 eV, and H's from 300 °C is 1.29. In crystalline ZnO, where we set no bar as measured slopes disagree, HSE06's diffusivity at 300 °C was about 85 times two measured ones, which traps may lower. Models of films' anneals and transistors' drift that were built on like calculations have missed their tests against measurements.", "cell": {"atoms": "In72 O108", "side_Å": 13.55, "film's_density_g/cm³": 6.77}, "site": "cell 2, site 78, an O that was chosen at random, apart from its cell's others, but its defect then led to a lower form of the cell, in which it needn't be a typical one", "charges": [{"charge": "+1", "start": {"hydrogen_is": "a hydroxyl", "hydrogen": [{"nearest_O_Å": 0.98, "next_O_Å": 1.86, "between_those_O_Å": 2.64, "nearest_O's_metals": "In at 2.22 Å (5 O), In at 2.30 Å (6 O), In at 2.38 Å (6 O)", "Bader_charge_e": 0.58}]}, "search": "15 relaxations at neighbouring places, 22 NEBs and 28 saddles", "hops": [{"hop": "the proton moves to another O", "saddles_on_the_way": 1, "at_the_highest": "a rearrangement on the way", "H_moves_Å": [2.9], "film's_change": {"furthest_move": "O by 0.76 Å", "move_over_0.5_Å": "2 O"}, "saddle": {"its_unstable_mode_moves_most": "H", "hydrogen": [{"nearest_O_Å": 0.973, "next_O_Å": 2.18, "between_those_O_Å": 2.67, "nearest_O's_metals": "In at 2.12 Å (5 O), In at 2.20 Å (7 O)", "Bader_charge_e": 0.57}], "atoms_within_3.5_Å_of_the_moving_H_xyz": "H 0.00 0.00 0.00; O 0.11 0.95 0.16; O -0.74 -0.32 -2.02; O -1.86 -0.77 1.02; In -2.01 1.12 -0.40; In 0.50 1.12 2.24; In 2.09 -1.47 -0.13; O 0.68 -2.47 1.10; O 2.52 0.29 1.35; O 2.50 0.14 -1.57; In 0.89 0.72 -2.76; In -0.74 -1.86 2.56; O 1.14 -2.72 -1.59; In 3.08 1.57 -0.24", "imaginary_wavenumber_cm⁻¹": 54}, "end": {"hydrogen_is": "a hydroxyl", "hydrogen": [{"nearest_O_Å": 1.007, "next_O_Å": 1.63, "between_those_O_Å": 2.63, "nearest_O's_metals": "In at 2.17 Å (5 O), In at 2.17 Å (6 O), In at 2.32 Å (5 O)", "Bader_charge_e": 0.61}]}, "end_over_the_start_eV": {"r²SCAN": 0.55, "HSE06": 0.59, "DD-PBE0": 0.59, "HISS": 0.66, "HSE06, relaxed": 0.56}, "barrier_eV": {"r²SCAN": 0.78, "HSE06": 0.88, "DD-PBE0": 0.87, "HISS": 1.05}, "barrier's_range_across_methods": {"eV": 0.27, "percent_of_their_mean": 30}, "zero-point_change_eV": -0.04, "rates": {"100 °C": {"prefactor_THz": 36.0, "log10_of_the_rate_per_second": {"r²SCAN": 3.1, "HSE06": 1.6, "DD-PBE0": 1.8, "HISS": -0.6}, "range_in_decades": 3.6, "H's_rate_over_D's": 1.0}, "250 °C": {"prefactor_THz": 31.0, "log10_of_the_rate_per_second": {"r²SCAN": 6.0, "HSE06": 5.0, "DD-PBE0": 5.1, "HISS": 3.4}, "range_in_decades": 2.6, "H's_rate_over_D's": 1.0}, "400 °C": {"prefactor_THz": 29.0, "log10_of_the_rate_per_second": {"r²SCAN": 7.7, "HSE06": 6.9, "DD-PBE0": 6.9, "HISS": 5.6}, "range_in_decades": 2.0, "H's_rate_over_D's": 1.0}}, "notes": ["At the saddle, a run in relaxed HSE06 failed."]}, {"hop": "the proton moves to another O", "saddles_on_the_way": 2, "at_the_highest": "a rearrangement on the way", "H_moves_Å": [2.16], "film's_change": {"furthest_move": "In by 1.32 Å", "move_over_0.5_Å": "3 In and 2 O", "bonds_broken": "6 In–O", "bonds_made": "3 In–O"}, "saddle": {"its_unstable_mode_moves_most": "H", "hydrogen": [{"nearest_O_Å": 0.97, "next_O_Å": 2.15, "between_those_O_Å": 2.79, "nearest_O's_metals": "In at 2.17 Å (6 O), In at 2.39 Å (6 O), In at 2.47 Å (6 O), In at 2.53 Å (6 O)", "Bader_charge_e": 0.58}], "atoms_within_3.5_Å_of_the_moving_H_xyz": "H 0.00 0.00 0.00; O -0.29 0.59 -0.71; O 1.31 -1.67 -0.35; O -1.34 0.11 2.05; In -0.59 -1.69 -1.77; In -1.58 1.91 0.82; O -1.36 -2.26 0.06; In 2.34 -0.44 1.15; In 1.30 1.79 -1.56; O 2.73 1.18 -0.20; O -2.93 0.56 -0.39; O 0.24 2.65 1.49; O 1.09 -1.55 2.42; In -2.74 -1.05 0.99; O 2.02 0.07 -2.66; In -1.99 1.41 -2.31; In 0.45 -3.20 1.06", "imaginary_wavenumber_cm⁻¹": 107}, "end": {"hydrogen_is": "a hydroxyl", "hydrogen": [{"nearest_O_Å": 0.987, "next_O_Å": 1.83, "between_those_O_Å": 2.77, "nearest_O's_metals": "In at 2.13 Å (6 O), In at 2.28 Å (6 O), In at 2.41 Å (6 O)", "Bader_charge_e": 0.61}]}, "end_over_the_start_eV": {"r²SCAN": 0.39, "HSE06": 0.34, "DD-PBE0": 0.34, "HISS": 0.31, "HSE06, relaxed": 0.33}, "barrier_eV": {"r²SCAN": 0.8, "HSE06": 0.93, "DD-PBE0": 0.92, "HISS": 1.07, "HSE06, relaxed": 0.93}, "barrier's_range_across_methods": {"eV": 0.27, "percent_of_their_mean": 29}, "zero-point_change_eV": -0.07, "other_saddles_that_slow_it": [{"over_r²SCAN's_highest_eV": {"r²SCAN": -0.02, "HSE06": -0.03, "DD-PBE0": -0.02, "HISS": 0.04}, "imaginary_wavenumber_cm⁻¹": 972, "zero-point_change_eV": -0.16, "prefactor_THz": {"100 °C": 1800.0, "250 °C": 620.0, "400 °C": 350.0}}], "rates": {"100 °C": {"prefactor_THz": 340.0, "log10_of_the_rate_per_second": {"r²SCAN": 3.7, "HSE06": 1.9, "DD-PBE0": 2.0, "HISS": -0.2, "HSE06, relaxed": 2.0}, "range_in_decades": 3.9, "H's_rate_over_D's": 1.3}, "250 °C": {"prefactor_THz": 270.0, "log10_of_the_rate_per_second": {"r²SCAN": 6.6, "HSE06": 5.3, "DD-PBE0": 5.4, "HISS": 3.8, "HSE06, relaxed": 5.4}, "range_in_decades": 2.9, "H's_rate_over_D's": 1.4}, "400 °C": {"prefactor_THz": 250.0, "log10_of_the_rate_per_second": {"r²SCAN": 8.2, "HSE06": 7.2, "DD-PBE0": 7.3, "HISS": 6.0, "HSE06, relaxed": 7.3}, "range_in_decades": 2.3, "H's_rate_over_D's": 1.4}}, "notes": ["Its rates, and H's over D's (in r²SCAN), count the other saddle given too, while the barrier and the prefactor beside them are those of r²SCAN's highest alone. A height over it is from single points at both saddles, as the search left them, with spin tested only at a narrow gap. Relaxed HSE06 takes HSE06's."]}, {"hop": "the proton moves to another O", "saddles_on_the_way": 2, "at_the_highest": "H turns on its O", "H_moves_Å": [3.62], "film's_change": {"furthest_move": "O by 0.30 Å"}, "saddle": {"its_unstable_mode_moves_most": "H", "hydrogen": [{"nearest_O_Å": 0.954, "next_O_Å": 2.08, "between_those_O_Å": 2.76, "nearest_O's_metals": "In at 2.10 Å (5 O), In at 2.20 Å (6 O)", "Bader_charge_e": 0.54}], "atoms_within_3.5_Å_of_the_moving_H_xyz": "H 0.00 0.00 0.00; O -0.53 0.34 -0.71; O -0.40 0.21 2.04; In 1.38 -0.97 1.46; O 2.24 -1.19 -0.40; In -1.46 -1.07 -1.95; In -1.50 1.96 1.27; In -0.08 2.04 -2.03; O -0.08 -2.45 1.85; In -1.96 -1.33 2.01; O -2.16 -2.30 -0.39; O -1.46 2.78 -0.64; In 2.33 2.23 0.77; O 2.39 0.72 2.25; O 0.44 2.75 1.91; O 1.73 2.69 -1.17; O 0.13 -2.14 -2.71", "imaginary_wavenumber_cm⁻¹": 588}, "end": {"hydrogen_is": "a hydroxyl", "hydrogen": [{"nearest_O_Å": 0.973, "next_O_Å": 2.08, "between_those_O_Å": 2.79, "nearest_O's_metals": "In at 2.18 Å (5 O), In at 2.21 Å (6 O), In at 2.30 Å (6 O)", "Bader_charge_e": 0.56}]}, "end_over_the_start_eV": {"r²SCAN": 0.74, "HSE06": 0.77, "DD-PBE0": 0.77, "HISS": 0.82, "HSE06, relaxed": 0.77}, "barrier_eV": {"r²SCAN": 0.96, "HSE06": 0.94, "DD-PBE0": 0.94, "HISS": 0.93, "HSE06, relaxed": 0.93}, "barrier's_range_across_methods": {"eV": 0.03, "percent_of_their_mean": 3}, "zero-point_change_eV": -0.03, "other_saddles_that_slow_it": [{"over_r²SCAN's_highest_eV": {"r²SCAN": -0.02, "HSE06": 0.04, "DD-PBE0": 0.04, "HISS": 0.13}, "imaginary_wavenumber_cm⁻¹": 103, "zero-point_change_eV": -0.07, "prefactor_THz": {"100 °C": 77.0, "250 °C": 50.0, "400 °C": 39.0}}], "rates": {"100 °C": {"prefactor_THz": 34.0, "log10_of_the_rate_per_second": {"r²SCAN": 0.5, "HSE06": 0.4, "DD-PBE0": 0.4, "HISS": -0.5, "HSE06, relaxed": 0.5}, "range_in_decades": 1.0, "H's_rate_over_D's": 1.7}, "250 °C": {"prefactor_THz": 30.0, "log10_of_the_rate_per_second": {"r²SCAN": 4.1, "HSE06": 4.0, "DD-PBE0": 4.0, "HISS": 3.4, "HSE06, relaxed": 4.1}, "range_in_decades": 0.7, "H's_rate_over_D's": 1.4}, "400 °C": {"prefactor_THz": 29.0, "log10_of_the_rate_per_second": {"r²SCAN": 6.1, "HSE06": 6.0, "DD-PBE0": 6.0, "HISS": 5.6, "HSE06, relaxed": 6.1}, "range_in_decades": 0.6, "H's_rate_over_D's": 1.4}}, "notes": ["Its rates, and H's over D's (in r²SCAN), count the other saddle given too, while the barrier and the prefactor beside them are those of r²SCAN's highest alone. A height over it is from single points at both saddles, as the search left them, with spin tested only at a narrow gap. Relaxed HSE06 takes HSE06's."]}]}, {"charge": "−1", "start": {"hydrogen_is": "H on metal", "hydrogen": [{"nearest_O_Å": 2.501, "its_metals": "In at 1.84 Å (4 O), In at 2.00 Å (5 O)", "Bader_charge_e": -0.44}]}, "search": "22 relaxations at neighbouring places, 12 NEBs and 18 saddles", "ionising": "It can give electrons to the conduction band, as it becomes a hydroxyl. In r²SCAN the lowest such way found has its top 0.84 eV over the start. That is only an upper bound, and has no rate, since the band lies well over its true edge at this k-point.", "hops": [{"hop": "H moves among the metals", "saddles_on_the_way": 1, "H_moves_Å": [3.73], "film's_change": {"furthest_move": "O by 1.24 Å", "move_over_0.5_Å": "1 O", "bonds_broken": "3 In–O", "bonds_made": "2 In–O"}, "saddle": {"its_unstable_mode_moves_most": "H", "hydrogen": [{"nearest_O_Å": 2.257, "its_metals": "In at 1.70 Å (4 O), In at 2.44 Å (5 O)", "Bader_charge_e": -0.32}], "atoms_within_3.5_Å_of_the_moving_H_xyz": "H 0.00 0.00 0.00; In 1.00 0.62 1.23; O -1.88 -0.28 -1.21; O 0.96 -1.19 -1.78; In -1.51 -1.91 0.05; O 0.17 -2.29 1.07; O -0.32 2.46 0.68; In -1.57 2.28 -1.00; O 2.80 -0.65 0.88; In 1.87 -2.45 -0.19; In -0.90 -1.15 -2.89; In 1.71 0.50 -2.70; O 0.52 0.90 3.21; O 2.46 2.10 1.25", "imaginary_wavenumber_cm⁻¹": 126}, "end": {"hydrogen_is": "H on metal", "hydrogen": [{"nearest_O_Å": 2.525, "its_metals": "In at 1.77 Å (4 O), In at 1.94 Å (4 O)", "Bader_charge_e": -0.44}]}, "end_over_the_start_eV": {"r²SCAN": 0.42, "HSE06": 0.4, "DD-PBE0": 0.4, "HISS": 0.38, "HSE06, relaxed": 0.38}, "barrier_eV": {"r²SCAN": 0.69, "HSE06": 0.54, "DD-PBE0": 0.55, "HISS": 0.45, "HSE06, relaxed": 0.52}, "barrier's_range_across_methods": {"eV": 0.24, "percent_of_their_mean": 43}, "zero-point_change_eV": 0.02, "rates": {"100 °C": {"prefactor_THz": 6.3, "log10_of_the_rate_per_second": {"r²SCAN": 3.5, "HSE06": 5.5, "DD-PBE0": 5.4, "HISS": 6.7, "HSE06, relaxed": 5.7}, "range_in_decades": 3.2, "H's_rate_over_D's": 1.0}, "250 °C": {"prefactor_THz": 8.4, "log10_of_the_rate_per_second": {"r²SCAN": 6.3, "HSE06": 7.7, "DD-PBE0": 7.7, "HISS": 8.6, "HSE06, relaxed": 7.9}, "range_in_decades": 2.3, "H's_rate_over_D's": 1.0}, "400 °C": {"prefactor_THz": 9.6, "log10_of_the_rate_per_second": {"r²SCAN": 7.9, "HSE06": 8.9, "DD-PBE0": 8.9, "HISS": 9.6, "HSE06, relaxed": 9.1}, "range_in_decades": 1.8, "H's_rate_over_D's": 1.1}}}, {"hop": "H moves among the metals", "saddles_on_the_way": 3, "H_moves_Å": [3.65], "film's_change": {"furthest_move": "O by 1.03 Å", "move_over_0.5_Å": "2 O and 1 In", "bonds_broken": "2 In–O", "bonds_made": "3 In–O"}, "saddle": {"its_unstable_mode_moves_most": "H", "hydrogen": [{"nearest_O_Å": 2.351, "its_metals": "In at 1.79 Å (3 O), In at 1.98 Å (6 O)", "Bader_charge_e": -0.41}], "atoms_within_3.5_Å_of_the_moving_H_xyz": "H 0.00 0.00 0.00; In -1.21 0.55 -1.19; In 1.02 0.87 1.45; O -0.31 -0.74 2.21; O 0.63 2.40 0.00; O 0.00 -0.54 -2.46; O -2.40 -0.78 -0.10; O 2.55 0.09 0.07; In 1.75 -1.49 -1.28; O 0.32 -2.84 -0.15; In -1.27 -2.44 1.10; O -0.68 1.90 2.53; In -2.15 0.33 2.48", "imaginary_wavenumber_cm⁻¹": 60}, "end": {"hydrogen_is": "H on metal", "hydrogen": [{"nearest_O_Å": 2.409, "its_metals": "In at 2.00 Å (4 O), In at 2.00 Å (6 O), In at 2.10 Å (6 O)", "Bader_charge_e": -0.47}]}, "end_over_the_start_eV": {"r²SCAN": 0.76, "HSE06": 0.72, "DD-PBE0": 0.72, "HISS": 0.73, "HSE06, relaxed": 0.71}, "barrier_eV": {"r²SCAN": 1.01, "HSE06": 1.0, "DD-PBE0": 1.0, "HISS": 1.05, "HSE06, relaxed": 0.99}, "barrier's_range_across_methods": {"eV": 0.06, "percent_of_their_mean": 6}, "zero-point_change_eV": 0.01, "rates": {"100 °C": {"prefactor_THz": 11.0, "log10_of_the_rate_per_second": {"r²SCAN": -0.6, "HSE06": -0.4, "DD-PBE0": -0.5, "HISS": -1.1, "HSE06, relaxed": -0.3}, "range_in_decades": 0.8, "H's_rate_over_D's": 0.9}, "250 °C": {"prefactor_THz": 14.0, "log10_of_the_rate_per_second": {"r²SCAN": 3.4, "HSE06": 3.5, "DD-PBE0": 3.5, "HISS": 3.1, "HSE06, relaxed": 3.6}, "range_in_decades": 0.5, "H's_rate_over_D's": 0.9}, "400 °C": {"prefactor_THz": 15.0, "log10_of_the_rate_per_second": {"r²SCAN": 5.6, "HSE06": 5.7, "DD-PBE0": 5.7, "HISS": 5.3, "HSE06, relaxed": 5.8}, "range_in_decades": 0.4, "H's_rate_over_D's": 1.0}}}]}], "note_on_the_runs": "A run of rough relaxations has up to four, with the time of all and the steps of the longest.", "run_times": ["rough r²SCAN relaxations of a search, in our DFT code, 26 runs (181 atoms): 228 to 3,016 s each on 4 vCPUs (AMD EPYC, Intel Xeon).", "rough r²SCAN bands, with their saddles and descents, in our DFT code, 81 runs (181 atoms): 153 to 3,991 s each on 8 vCPUs (AMD EPYC, AMD EPYC 9755, Intel Xeon).", "r²SCAN saddle search and single point, in our DFT code, 6 runs (181 atoms): 323 to 930 s each on 8 vCPUs (AMD EPYC 9755).", "single points in HSE06, DD-PBE0, HISS, with the search for lower states, in our DFT code, 10 runs (181 atoms): 40 to 55 s each on one H100.", "r²SCAN relaxation and single point, in our DFT code, 5 runs (181 atoms): 269 to 518 s each on 8 vCPUs (AMD EPYC 9755).", "HSE06 relaxation and single point, in our DFT code, 5 runs (181 atoms): 24 to 35 s each on one H100.", "the whole cell's rough r²SCAN force constants, by finite differences, in our DFT code, 9 runs (181 atoms): 229 to 279 s each on one H100.", "HSE06 saddle search and single point, in our DFT code, 4 runs (181 atoms): 33 to 34 s each on one H100.", "single points in r²SCAN, HSE06, DD-PBE0, HISS, with the search for lower states, in our DFT code, 4 runs (181 atoms): 41 to 52 s each on one H100."]}